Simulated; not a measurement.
{"material": "amorphous SiO₂/largely crystalline HfO₂ with an oxide layer of 75% Na and 25% In", "family": "dipole layers between amorphous silica and largely crystalline hafnia", "design": {"dopant": "In", "codopant": "Na", "share": 75}, "added_cations_1e14_per_cm2": {"In": 1.81, "Na": 5.44}, "method": "Learned potentials made this structure. NEP89 quenched the two films, and PET-MAD relaxed them, and then, with every mass set to 25 u, melted the middle of the stack at 5000 K, held it at 3200 K for 4.5 ps, cooled it to 1400 K in 9 ps and then to 100 K, and relaxed it. r²SCAN at 500 eV (PAW, Γ point, dipole correction) then relaxed it for up to 12 steps, towards 0.12 eV/Å. Atoms tagged 0 stayed where the potentials put them, and those tagged 2 moved as one body. The undoped stacks' and crystalline oxides' values were calculated beforehand in the DFT code, with the same PAW files. A threshold shift is the vacuum step of a blank, which is the same stack with a layer of HfO₂, less this stack's.", "check_against_measurements": "This method missed its check: for six elements, differences between mean shifts were 0.32 V off, where 0.25 was allowed and predicting no change gives 0.44. That supports a large change's direction, and not its size. The other quantities are unchecked. No measured shift was compared for In. No measured shift was compared for Na.", "limits": "There is no silicon channel, gate metal or fixed charge, and the layer was put at the interface by hand. The potentials have no explicit long-range electrostatics. PET-MAD's energies favour large dipoles more than r²SCAN's do, so it probably exaggerates differences between layers. The slab's free faces can set its gap. The melt's height is fixed by an assumed volume for each oxide, which the added thickness mostly repeats.", "note": "This is one small glass. Its step scatters from glass to glass by 0.6 to 1.2 V, depending on the layer, so only the mean of many is a prediction. A state's shares are as the DFT code divides it among the atoms, and another division would give other shares.", "zero_of_the_shifts": "The blank only adds HfO₂ to HfO₂, which should shift nothing, yet its vacuum step lies 0.26 ± 0.05 V from that of the stack with no layer, for an unknown cause. So the zero of these shifts is unsure by about that much, and those from the blank were mostly more negative than the measured ones.", "threshold_shift_of_all_cells_V": {"mean": -1.382, "standard_error": 0.087, "cells": 126, "mean_from_the_stack_with_no_layer": -1.115}, "r2SCAN": {"vacuum_step_hafnia_less_silica_eV": -0.157, "slab_gap_eV": 3.766, "highest_filled_state_shares": {"O": 0.95, "Si": 0.0, "Hf": 0.03, "Na": 0.02, "In": 0.0}, "lowest_empty_state_shares": {"O": 0.58, "Si": 0.12, "Hf": 0.1, "Na": 0.08, "In": 0.12}, "threshold_shift_V": -0.898, "largest_force_left_eV_per_angstrom": 0.106, "dopants": {"In": {"effective_coordination_number": 4.09, "oxygen_bond_angstrom": 2.074, "share_of_its_oxygens_on_Si": 0.38, "share_of_its_oxygens_on_Hf": 0.62}, "Na": {"effective_coordination_number": 4.73, "oxygen_bond_angstrom": 2.454, "share_of_its_oxygens_on_Si": 0.28, "share_of_its_oxygens_on_Hf": 0.76}}, "Si_O_Si_bridges": 43, "oxygens_on_one_Si": 8, "O_O_bonds": 0}, "structure_from_the_learned_potentials": {"cell_angstrom": [10.5, 10.5, 28.0], "elements": "O Si O O O Si Si Si Si O O Si O O Si O O Si O O O Si O O O O O Si Si Si O O O O O Si O Si O Si O O O Si Si O O O Si Si O O Si O Si O O O O O O Si O O Si O O O O O O Si Hf O O Hf O Hf O Hf O O Hf O Hf O O O O O Hf Hf Hf O O Hf O O O Hf O Hf O Hf O O O O Hf Hf Hf Hf O Hf O O O Hf O O O O O Hf O Hf O O O O Hf O O O O Hf O O O O O Hf O O O Na In Na O O Na O O Na O Na Na In", "tags": "00010110100001111010110111100011010001011100000110011110100001100101011122221121112222111111222122112222111122111222211221212211111221112122221111111111111111", "positions_angstrom": [[9.705, 2.914, 5.135], [5.353, 4.503, 6.546], [2.316, 9.972, 5.659], [6.307, 2.963, 10.09], [0.91, 6.389, 7.475], [6.956, 6.412, 11.313], [4.893, 7.949, 12.902], [0.956, 6.766, 5.876], [2.097, 6.909, 11.654], [6.154, 0.969, 7.741], [7.594, 1.298, 5.573], [10.492, 2.656, 8.285], [0.578, 3.699, 7.19], [5.912, 9.327, 8.887], [5.057, 2.406, 10.976], [1.811, 7.162, 10.038], [2.12, 9.945, 10.102], [9.18, 1.547, 5.911], [5.489, 1.551, 12.256], [6.654, 5.392, 6.166], [1.441, 2.809, 11.154], [10.348, 8.508, 13.244], [1.204, 1.643, 8.663], [1.021, 7.528, 12.663], [8.384, 5.788, 11.605], [4.616, 7.946, 14.494], [9.526, 2.422, 12.248], [7.882, 5.614, 7.172], [3.874, 9.891, 6.196], [2.011, 6.292, 8.661], [9.301, 7.743, 14.222], [6.005, 5.487, 10.367], [5.508, 2.968, 6.028], [2.119, 5.297, 11.852], [10.183, 0.298, 5.562], [0.75, 9.684, 6.125], [4.953, 0.424, 5.493], [7.312, 8.405, 8.967], [9.308, 1.839, 7.51], [2.411, 4.082, 10.813], [8.59, 9.41, 9.335], [3.914, 3.528, 11.092], [0.666, 5.363, 5.053], [6.073, 1.426, 6.175], [3.725, 6.947, 6.358], [9.153, 5.271, 6.327], [5.13, 4.514, 8.167], [2.205, 4.758, 9.307], [10.409, 2.288, 10.954], [10.303, 4.247, 5.868], [4.221, 5.457, 5.901], [9.894, 3.189, 9.682], [1.142, 0.069, 9.104], [7.581, 0.158, 11.515], [6.323, 4.369, 9.274], [3.804, 10.355, 7.76], [10.154, 0.652, 10.394], [2.442, 7.147, 5.422], [4.506, 8.368, 6.121], [0.769, 9.697, 7.758], [0.193, 8.203, 5.659], [6.336, 0.185, 12.604], [5.341, 9.41, 12.32], [7.91, 7.113, 7.822], [4.909, 0.551, 8.71], [3.556, 7.562, 12.003], [7.689, 4.542, 8.393], [4.383, 1.264, 9.978], [3.37, 6.848, 7.955], [3.969, 3.126, 16.944], [7.138, 7.721, 10.404], [8.908, 10.031, 10.825], [0.875, 6.577, 22.509], [0.867, 2.575, 20.94], [0.875, 5.1, 21.125], [4.373, 1.323, 22.521], [9.705, 9.422, 19.26], [0.456, 7.627, 18.596], [2.625, 5.427, 22.941], [1.148, 0.245, 18.878], [6.95, 8.936, 16.762], [0.502, 9.62, 14.254], [6.122, 3.987, 21.415], [6.125, 0.175, 22.947], [0.871, 1.32, 22.52], [7.871, 10.354, 21.126], [8.656, 4.828, 17.024], [4.562, 5.726, 16.586], [6.853, 6.057, 15.254], [1.234, 3.806, 16.495], [5.845, 4.226, 14.867], [4.429, 9.928, 18.352], [7.874, 6.576, 22.511], [4.37, 7.824, 20.933], [0.873, 10.355, 21.119], [6.498, 0.668, 16.098], [2.622, 2.617, 22.895], [7.868, 2.577, 20.935], [0.421, 1.896, 18.15], [8.814, 6.2, 15.525], [6.126, 7.866, 22.888], [7.872, 1.325, 22.519], [4.374, 10.352, 21.132], [2.623, 3.985, 21.419], [8.522, 0.625, 16.534], [6.613, 3.938, 13.163], [2.484, 9.147, 19.331], [3.882, 4.149, 14.426], [6.123, 9.238, 21.416], [9.622, 9.241, 21.405], [5.562, 7.466, 16.275], [3.039, 4.591, 16.099], [4.153, 8.158, 17.47], [4.374, 6.571, 22.516], [2.617, 7.869, 22.886], [9.616, 2.621, 22.897], [7.869, 7.826, 20.926], [0.9, 3.878, 18.46], [2.737, 3.832, 19.286], [9.624, 5.432, 22.939], [4.372, 5.1, 21.126], [3.078, 1.035, 18.664], [9.624, 7.872, 22.876], [4.549, 2.659, 18.769], [4.37, 2.573, 20.936], [2.622, 9.238, 21.411], [9.241, 6.716, 19.165], [0.996, 9.545, 17.266], [9.567, 4.0, 19.343], [9.501, 4.756, 14.464], [7.919, 5.12, 18.783], [9.624, 0.177, 22.937], [6.123, 5.425, 22.939], [1.402, 6.006, 18.094], [6.051, 6.866, 12.584], [7.838, 8.301, 18.566], [2.618, 0.175, 22.94], [6.149, 3.982, 19.236], [7.873, 5.104, 21.124], [0.875, 7.826, 20.922], [6.12, 2.618, 22.89], [9.621, 3.989, 21.42], [6.176, 9.229, 19.316], [9.504, 7.765, 16.969], [6.539, 2.634, 15.784], [2.742, 8.974, 15.535], [9.762, 9.615, 15.946], [2.65, 1.462, 16.276], [6.76, 6.686, 18.12], [5.802, 1.164, 18.278], [3.865, 8.561, 9.844], [6.747, 0.19, 14.147], [4.54, 0.001, 16.379], [8.119, 1.353, 19.019], [9.613, 9.084, 11.908], [9.394, 2.874, 15.992], [4.035, 6.44, 19.027], [8.589, 4.145, 12.753]]}, "structure_after_r2SCAN": {"cell_angstrom": [10.5, 10.5, 28.0], "elements": "O Si O O O Si Si Si Si O O Si O O Si O O Si O O O Si O O O O O Si Si Si O O O O O Si O Si O Si O O O Si Si O O O Si Si O O Si O Si O O O O O O Si O O Si O O O O O O Si Hf O O Hf O Hf O Hf O O Hf O Hf O O O O O Hf Hf Hf O O Hf O O O Hf O Hf O Hf O O O O Hf Hf Hf Hf O Hf O O O Hf O O O O O Hf O Hf O O O O Hf O O O O Hf O O O O O Hf O O O Na In Na O O Na O O Na O Na Na In", "tags": "00010110100001111010110111100011010001011100000110011110100001100101011122221121112222111111222122112222111122111222211221212211111221112122221111111111111111", "positions_angstrom": [[9.705, 2.914, 5.135], [5.353, 4.503, 6.546], [2.316, 9.972, 5.659], [6.33, 3.036, 10.126], [0.91, 6.389, 7.475], [7.005, 6.442, 11.221], [4.914, 7.944, 12.754], [0.956, 6.766, 5.876], [2.096, 6.916, 11.605], [6.154, 0.969, 7.741], [7.594, 1.298, 5.573], [10.492, 2.656, 8.285], [0.578, 3.699, 7.19], [5.9, 9.301, 8.858], [5.077, 2.449, 10.986], [1.769, 7.178, 10.006], [2.149, 9.964, 10.081], [9.18, 1.547, 5.911], [5.498, 1.507, 12.205], [6.654, 5.392, 6.166], [1.437, 2.807, 11.149], [10.308, 8.511, 13.089], [1.204, 1.643, 8.663], [1.08, 7.573, 12.646], [8.383, 5.692, 11.449], [4.606, 7.936, 14.327], [9.497, 2.331, 12.205], [7.882, 5.614, 7.172], [3.874, 9.891, 6.196], [2.011, 6.292, 8.661], [9.262, 7.694, 14.013], [5.983, 5.622, 10.249], [5.508, 2.968, 6.028], [2.088, 5.309, 11.825], [10.183, 0.298, 5.562], [0.75, 9.684, 6.125], [4.953, 0.424, 5.493], [7.326, 8.418, 8.91], [9.308, 1.839, 7.51], [2.406, 4.084, 10.81], [8.583, 9.475, 9.169], [3.912, 3.551, 11.085], [0.666, 5.363, 5.053], [6.073, 1.426, 6.175], [3.725, 6.947, 6.358], [9.153, 5.271, 6.327], [5.13, 4.514, 8.167], [2.209, 4.761, 9.299], [10.417, 2.26, 10.934], [10.303, 4.247, 5.868], [4.221, 5.457, 5.901], [9.893, 3.184, 9.68], [1.13, 0.073, 9.114], [7.597, 0.153, 11.382], [6.321, 4.409, 9.269], [3.804, 10.355, 7.76], [10.187, 0.621, 10.317], [2.442, 7.147, 5.422], [4.506, 8.368, 6.121], [0.769, 9.697, 7.758], [0.193, 8.203, 5.659], [6.35, 0.133, 12.469], [5.33, 9.393, 12.128], [7.91, 7.113, 7.822], [4.909, 0.551, 8.71], [3.591, 7.512, 11.867], [7.689, 4.542, 8.393], [4.404, 1.336, 9.937], [3.37, 6.848, 7.955], [3.907, 3.036, 16.692], [7.285, 7.782, 10.38], [8.905, 10.006, 10.688], [0.851, 6.422, 22.227], [0.842, 2.42, 20.659], [0.85, 4.946, 20.843], [4.348, 1.168, 22.24], [9.69, 9.275, 18.98], [0.483, 7.494, 18.332], [2.6, 5.272, 22.66], [1.129, 0.114, 18.612], [7.006, 8.822, 16.505], [0.345, 9.7, 14.057], [6.098, 3.832, 21.133], [6.1, 0.02, 22.666], [0.847, 1.165, 22.239], [7.846, 10.199, 20.845], [8.639, 4.687, 16.751], [4.602, 5.567, 16.186], [6.877, 5.964, 15.012], [1.178, 3.659, 16.217], [5.735, 4.169, 14.697], [4.404, 9.768, 18.125], [7.849, 6.421, 22.23], [4.345, 7.669, 20.652], [0.848, 10.2, 20.838], [6.47, 0.591, 15.93], [2.597, 2.462, 22.614], [7.844, 2.422, 20.654], [0.43, 1.762, 17.863], [8.822, 6.102, 15.294], [6.101, 7.711, 22.607], [7.848, 1.17, 22.238], [4.35, 10.196, 20.851], [2.598, 3.83, 21.138], [8.471, 0.598, 16.388], [6.477, 3.941, 12.944], [2.432, 8.982, 19.044], [3.78, 3.996, 14.182], [6.098, 9.083, 21.135], [9.598, 9.086, 21.124], [5.602, 7.358, 16.053], [2.955, 4.492, 15.835], [4.18, 7.974, 17.264], [4.349, 6.416, 22.235], [2.592, 7.714, 22.605], [9.591, 2.466, 22.616], [7.844, 7.671, 20.645], [0.864, 3.742, 18.185], [2.699, 3.704, 19.012], [9.6, 5.277, 22.657], [4.348, 4.945, 20.844], [3.058, 0.891, 18.419], [9.599, 7.717, 22.595], [4.504, 2.524, 18.499], [4.345, 2.418, 20.654], [2.597, 9.082, 21.13], [9.251, 6.564, 18.896], [0.969, 9.428, 16.994], [9.539, 3.833, 19.06], [9.546, 4.705, 14.202], [7.909, 4.977, 18.508], [9.6, 0.022, 22.655], [6.099, 5.27, 22.658], [1.406, 5.88, 17.751], [6.113, 6.9, 12.491], [7.851, 8.156, 18.333], [2.594, 0.02, 22.658], [6.109, 3.858, 18.947], [7.848, 4.949, 20.842], [0.851, 7.671, 20.641], [6.096, 2.463, 22.609], [9.597, 3.834, 21.139], [6.164, 9.084, 19.042], [9.509, 7.643, 16.727], [6.452, 2.542, 15.529], [2.737, 8.863, 15.372], [9.661, 9.544, 15.776], [2.604, 1.34, 15.992], [6.752, 6.552, 17.858], [5.78, 1.039, 18.024], [3.848, 8.56, 9.782], [6.796, 0.057, 13.99], [4.516, -0.15, 16.165], [8.13, 1.265, 18.714], [9.63, 8.982, 11.68], [9.462, 2.754, 15.706], [4.136, 6.218, 18.765], [8.469, 4.045, 12.612]]}, "run_times": ["melt and quench of 2 cells with the learned potential PET-MAD, 64 runs (158 atoms): 2,750 to 7,012 s each on 4 vCPUs (AMD EPYC, Intel Xeon).", "r²SCAN relaxation, 126 runs (158 atoms): 117 to 786 s each on 16 vCPUs (AMD EPYC, Intel Xeon).", "HSE06 single point, 4 runs (158 atoms): 365 to 646 s each on 16 vCPUs (AMD EPYC)."]}